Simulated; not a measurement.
{"material": "amorphous Hf₆₈Zr₂₃Al₉ oxide", "nominal_atomic_percent": {"Al": 3.05, "Hf": 23.01, "O": 66.16, "Zr": 7.78}, "how_its_cells_were_made": "The learned potential PET-MAD-S 1.6 cooled 6 melts of about 100 atoms (starting temperature 4200 to 4500 K) at 92 to 99 K/ps, with its pressure corrected to DFT's, to 45% of their starting temperature, and then to 300 K in a few ps. VASP, in r²SCAN+rVV10 without spin, then relaxed each glass's atoms and volume at 0 K. Springs kept the hot anions from pairing. So fast a quench leaves more disorder than a real glass has, and the composition may really crystallise or unmix.", "cell": "Number 2 of 6. One cell's values scatter about the glass's.", "atoms_in_the_cell": {"Al": 4, "Hf": 23, "O": 66, "Zr": 7}, "structure": {"method": "A learned potential's quench, last relaxed in r²SCAN+rVV10 by our DFT code.", "cubic_cell_side_angstrom": 10.646, "positions_angstrom": {"Al": [[6.38, 6.87, 10.52], [1.14, 3.06, 10.29], [7.05, 10.06, 3.02], [10.08, 10.11, 2.62]], "Hf": [[5.9, 9.58, 9.33], [10.05, 5.14, 8.65], [0.7, 7.43, 3.59], [9.29, 4.02, 4.97], [8.24, 4.29, 0.75], [1.93, 10.12, 8.93], [3.87, 2.12, 9.56], [3.52, 5.41, 4.29], [3.39, 5.74, 9.61], [1.72, 2.41, 4.33], [10.26, 1.98, 7.44], [2.13, 7.42, 7.14], [0.66, 7.82, 0.29], [6.02, 3.03, 5.4], [1.92, 0.68, 1.38], [8.78, 0.35, 10.62], [7.68, 10.49, 6.6], [0.39, 4.35, 2.18], [6.87, 5.53, 3.12], [9.1, 8.2, 8.6], [6.1, 1.98, 1.1], [8.73, 7.32, 5.35], [4.34, 0.24, 3.54]], "O": [[9.88, 6.7, 9.9], [10.22, 6.05, 4.56], [7.42, 7.48, 3.73], [6.66, 0.16, 0.07], [9.22, 9.0, 6.67], [0.53, 0.23, 7.7], [1.97, 9.51, 0.14], [5.04, 6.64, 3.03], [2.69, 6.97, 0.42], [0.7, 3.36, 8.56], [9.83, 8.86, 4.16], [8.15, 4.67, 9.38], [7.34, 6.19, 1.12], [0.48, 6.34, 1.81], [2.19, 5.77, 5.89], [8.42, 10.16, 2.01], [0.93, 8.28, 8.65], [7.75, 2.84, 4.57], [9.07, 3.73, 7.1], [4.01, 4.77, 7.82], [4.13, 1.44, 0.79], [4.89, 1.39, 5.19], [4.23, 9.53, 5.04], [2.96, 1.57, 3.02], [8.92, 4.68, 2.58], [9.77, 9.21, 10.25], [4.09, 0.05, 9.05], [9.45, 6.51, 7.31], [3.29, 2.06, 7.61], [2.14, 0.72, 5.54], [1.55, 5.74, 8.41], [8.13, 2.25, 0.7], [5.27, 8.23, 0.21], [6.41, 3.89, 1.68], [5.75, 9.9, 7.28], [1.21, 8.27, 5.51], [6.89, 7.52, 6.37], [6.33, 4.3, 7.03], [8.95, 1.74, 8.96], [7.82, 5.41, 4.97], [3.06, 9.78, 2.36], [1.33, 2.71, 1.37], [2.68, 7.17, 3.37], [1.84, 1.36, 9.96], [9.38, 0.88, 5.97], [4.61, 6.62, 5.73], [7.9, 9.99, 8.68], [10.51, 0.54, 1.12], [5.81, 2.64, 9.66], [7.1, 9.86, 4.79], [6.14, 0.98, 2.83], [0.5, 0.43, 3.69], [3.9, 7.27, 8.25], [6.88, 1.71, 6.95], [2.78, 9.39, 7.25], [5.39, 5.67, 9.73], [0.44, 8.77, 2.05], [5.38, 4.41, 4.1], [2.09, 4.44, 3.25], [5.51, 9.18, 2.81], [0.65, 3.13, 6.02], [10.54, 3.08, 3.66], [7.06, 7.62, 9.06], [2.8, 3.83, 10.07], [10.37, 4.17, 0.12], [3.24, 3.51, 5.32]], "Zr": [[3.98, 0.27, 6.69], [5.61, 6.21, 7.5], [0.4, 10.15, 5.56], [7.34, 3.08, 8.35], [5.66, 8.09, 4.76], [3.89, 8.04, 1.85], [2.34, 4.02, 7.08]]}}, "density": {"method": "The volume that VASP's r²SCAN+rVV10 gave after the learned potential's quench.", "known_error": "It was 4% from the measured density (root mean square) in 45 oxide glasses and dense films.", "g_per_cm3": 8.13}, "thermal_conductivity": {"method": "Calculated by the harmonic theory of Allen and Feldman, in r²SCAN+rVV10 without spin, by our plane-wave PAW DFT code. That relaxed the cell's atoms again at its volume, to 0.003 eV/Å, and found its force constants by perturbation theory, at 500 eV and Γ. They were interpolated to 4×4×4 wavevectors, with the long-ranged forces of the Born charges. A mode's diffusivity sums its couplings to the others by the heat flux, and we gave that sum's delta function a Gaussian's standard deviation of 1.2 meV, which is four spacings of the lower half of the modes. The modes have Bose–Einstein statistics, and the structure is frozen at every temperature. Anharmonicity, the long free paths of sound waves, any electrons' heat and a film's interfaces are left out.", "known_error": "It usually reads low, and it failed its check on films. For about 55 bulk oxide glasses at room temperature, it gave a median 0.8 of the measured value, and 0.65 to 1.1 for eight in ten. About a quarter of those were measured as diffusivities, which we multiplied by our own heat capacities. For 19 oxide and nitride films the median was 0.8 too, but that range was 0.5 to 1.6, and it predicted the changes between one laboratory's films no better than assuming none. In–Zn and In–Ga–Zn oxides read 0.45 to 0.75, and no oxide of Hf or Zr could be checked. Other temperatures are nearly unchecked, and the cold values can be much lower still, as Si₃N₄'s was at 100 K.", "at_300_k_w_per_m_k": 0.858, "along_x_y_and_z_at_300_k_w_per_m_k": [0.833, 0.845, 0.896], "by_temperature_w_per_m_k": {"100 K": 0.397, "150 K": 0.564, "200 K": 0.694, "250 K": 0.789, "300 K": 0.858, "400 K": 0.944, "500 K": 0.991, "600 K": 1.02}}, "dielectric_response": {"method": "Perturbation theory in r²SCAN+rVV10 by our DFT code, on a shifted 2×2×2 mesh, with the ions' part from the harmonic modes at Γ. One soft mode can dominate that part in a cell.", "known_error": "These weren't themselves checked against measurements. In 356 oxide cells both constants were a median 2% above those of a method in VASP, whose static constant erred by about 25% against measured oxides. That one was 1.6 to 1.8 times too high for five of nine films with much La or Zr, and only 0.4 to 0.6 of the four highest measured constants, those of Nb₂O₅, SrTa₂O₆, LaLuO₃ and a bismuth borate.", "electronic_dielectric_constant": 4.33, "static_dielectric_constant": 19.1, "mean_born_charges_e": {"Al": 2.96, "Hf": 5.0, "O": -2.46, "Zr": 5.08}}, "run_times": ["r²SCAN+rVV10 relaxation, perturbation theory with a field and Allen–Feldman sums in our DFT code (100 atoms): 734 s on 16 vCPUs (AMD EPYC)."]}